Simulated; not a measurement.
{"formula": "OsAl2", "space_group": "I4/mmm", "property": "Seebeck coefficient against doping and temperature", "of": {"carriers": "holes"}, "method": {"name": "Boltzmann equation at a constant relaxation time, on r²SCAN's bands with spin–orbit coupling", "program": "Our DFT code and BoltzTraP2 26.3.1", "known_error": "In our tests on 18 doped crystals with gaps under 1 eV in r²SCAN, it missed 76 measured coefficients by 24 μV/K in the median, and nine in ten by under 100."}, "notes": ["BoltzTraP2 interpolated the bands from 467 k-points that symmetry leaves distinct, and misses further points near the edges by about 1 meV.", "In an intermetallic compound of a transition metal, HSE06 can make the gap far too wide.", "The undoped values hang on the gap, and the coefficient above all on the assumption that electrons and holes have the same relaxation time. At 300 K they hold only for a perfect crystal, since a real one's defects can outnumber so few carriers. At 300 K the coefficient can be tens of μV/K off, since the sums count no state over 18 kT from the Fermi level.", "Each mass is that of one parabolic band with as many holes and the same conductivity or Seebeck coefficient. Those are of the holes alone, and count the undoped crystal's own among them.", "The values without an axis are for grains of all orientations side by side.", "While one sign of carrier conducts, the coefficient depends on how the relaxation time changes with energy, and not on its length. The second set of values has scattering in proportion to the density of states, which in doped crystals missed measurements by more, nearly always falling short, and sometimes had the wrong sign.", "Doping only moves the Fermi level in the static crystal's bands, which is crude at 10²¹ per cm³. Phonon drag and polarons are left out, and whether the crystal can be so doped or so heated isn't calculated.", "The remaining notes are on the crystal's structure and ground state.", "In an intermetallic compound, boride, carbide or silicide of a transition metal, the gap in r²SCAN can be too wide as well as too narrow."], "caution": "Some of these results are doubtful; see the notes after them.", "values": {"net_doping_per_cm3": [1e+18, 1e+19, 1e+20, 1e+21], "seebeck_coefficient_microvolt_per_K": {"300 K": [446, 252, 93, 44], "600 K": [427, 345, 168, 81], "900 K": [191, 308, 232, 114]}, "seebeck_coefficient_with_scattering_by_density_of_states_microvolt_per_K": {"300 K": [394, 204, 59, -1], "600 K": [441, 286, 108, -1], "900 K": [310, 297, 149, 14]}, "seebeck_coefficient_by_axis_microvolt_per_K": {"a": {"300 K": [446, 253, 93, 49], "600 K": [398, 347, 172, 88], "900 K": [147, 292, 240, 122]}, "c": {"300 K": [446, 252, 92, 40], "600 K": [450, 343, 165, 75], "900 K": [232, 320, 226, 106]}}, "conductivity_over_relaxation_time_1e18_per_ohm_m_s": {"300 K": [0.11, 1.1, 11, 82], "600 K": [0.14, 1.1, 10, 79], "900 K": [0.9, 1.4, 9.4, 74]}, "conductivity_over_relaxation_time_by_axis_1e18_per_ohm_m_s": {"a": {"300 K": [0.073, 0.73, 6.9, 60], "600 K": [0.097, 0.69, 6.7, 57], "900 K": [0.64, 0.95, 6.3, 54]}, "c": {"300 K": [0.19, 1.9, 18, 130], "600 K": [0.24, 1.8, 17, 120], "900 K": [1.4, 2.2, 15, 110]}}, "undoped_seebeck_coefficient_microvolt_per_K": {"300 K": 430, "600 K": 231, "900 K": 167}, "undoped_seebeck_coefficient_with_scattering_by_density_of_states_microvolt_per_K": {"300 K": 778, "600 K": 434, "900 K": 307}, "undoped_seebeck_coefficient_by_axis_microvolt_per_K": {"a": {"300 K": 260, "600 K": 148, "900 K": 119}, "c": {"300 K": 591, "600 K": 309, "900 K": 211}}, "undoped_conductivity_over_relaxation_time_1e18_per_ohm_m_s": {"300 K": 0.00019, "600 K": 0.084, "900 K": 0.86}, "undoped_conductivity_over_relaxation_time_by_axis_1e18_per_ohm_m_s": {"a": {"300 K": 0.00014, "600 K": 0.061, "900 K": 0.62}, "c": {"300 K": 0.00029, "600 K": 0.13, "900 K": 1.3}}, "undoped_carriers_of_each_sign_per_cm3": {"300 K": 1200000000000000.0, "600 K": 5.8e+17, "900 K": 6.5e+18}, "fermi_level_below_the_valence_band_top_eV": {"300 K": [-0.07, 0.0, 0.1, 0.37], "600 K": [-0.18, -0.07, 0.08, 0.35], "900 K": [-0.2, -0.15, 0.03, 0.33]}, "conductivity_mass_in_electron_masses": {"300 K": [0.25, 0.25, 0.27, 0.34], "600 K": [0.27, 0.27, 0.28, 0.36], "900 K": [0.29, 0.29, 0.3, 0.38]}, "seebeck_mass_in_electron_masses": {"300 K": [0.69, 0.69, 0.71, 1.5], "600 K": [0.73, 0.74, 0.78, 1.4], "900 K": [0.86, 0.86, 0.92, 1.4]}, "highest_power_factor_over_relaxation_time_1e10_W_per_m_K2_s": {"300 K": 16, "600 K": 52, "900 K": 96}, "doping_at_that_power_factor_per_cm3": {"300 K": 1e+21, "600 K": 1e+21, "900 K": 1e+21}, "seebeck_coefficient_at_that_power_factor_microvolt_per_K": {"300 K": 44, "600 K": 81, "900 K": 114}, "with_a_coefficient_of_at_least_100_microvolt_per_K": {"highest_power_factor_over_relaxation_time_1e10_W_per_m_K2_s": {"300 K": 9.7, "600 K": 39}, "doping_at_that_power_factor_per_cm3": {"300 K": 5e+19, "600 K": 4e+20}, "seebeck_coefficient_at_that_power_factor_microvolt_per_K": {"300 K": 130, "600 K": 101}}, "gap_of_these_bands_eV": 0.52}, "structure": {"cell": {"a": 3.157, "c": 8.31}, "sites": [["Os", "2a", 0, 0, 0], ["Al", "4e", 0, 0, 0.3387]], "relaxed_in": "r²SCAN", "starting_structure": "a calculated one from the Materials Project"}, "ground_state": {"method": "r²SCAN", "program": "our DFT code", "energy_above_hull_meV_per_atom": 0, "magnetic_order": "none"}, "notes_on_the_results": {"notes": ["The undoped crystal's own electrons and holes change the coefficient by 10 μV/K or more up to 10¹⁸ per cm³ at 600 K and up to 10¹⁹ at 900 K, and the second set's often at heavier doping and lower temperature too. Those values hang on the gap, and on giving electrons and holes the same relaxation time. HSE06 gives these bands a gap of 1.05 eV.", "The bands have a gap of 0.52 eV, against a gap of 0.46 eV without spin–orbit coupling.", "Within 0.3 eV of their top, the valence bands have maxima at a point near k = (0.23, 0.22, 0) (4 valleys) and at a point near k = (0.5, 0.34, 0.49) (8 valleys, 0.28 eV lower). Here k is in the reciprocal axes of the conventional cell. Valleys with a barrier of under 15 meV between them count as one.", "The highest power factor is sought among the dopings of 10¹⁷ to 10²¹ per cm³ that give the coefficient the carriers' own sign, and leave the Fermi level within 0.5 eV of the gap. At 300, 600 and 900 K it is still rising at one of those limits. At 300 and 600 K its coefficient is under 100 μV/K in size, so the carriers' own conduction of heat would leave a poor thermoelectric.", "The remaining notes are on the crystal's structure and ground state.", "An estimate puts this formula's other structure higher. It rests on a stored DFT result in VASP's r²SCAN+rVV10, shifted by a fit to the scale of our DFT code's r²SCAN. Only the shift depends on a structure that a learned potential relaxed."]}, "run_times": {"this_property": ["Our DFT code, r²SCAN+SOC single point with band energies, 4 runs (3 atoms, 512 k-points): from 7 s (bands at 57 k-points) to 12 s (bands at 200 k-points) on 4 vCPUs (AMD EPYC), summing to 39 s.", "BoltzTraP2, band interpolation and Boltzmann transport (3 atoms, 3 bands, 467 irreducible k-points): 35 s on 4 vCPUs (AMD EPYC).", "BoltzTraP2, band interpolation and search for valleys (3 atoms, 3 bands, 467 irreducible k-points): 43 s on 4 vCPUs (AMD EPYC).", "Together these used 7.8 vCPU-minutes."]}}